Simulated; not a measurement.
{"formula": "Ba2BePuS5", "space_group": "Cmc2_1", "property": "refractive index and optical absorption", "method": {"name": "r²SCAN+rVV10 by independent particles, moved to HSE06's gap, without excitons, local fields, phonons or spin–orbit coupling", "program": "dft", "known_error": "We have no test on magnets, and in our tests on 54 other crystals with direct gaps over 1.2 eV, it missed the refractive index measured below the gap by 3% on average."}, "notes": ["In a magnet one shift for all transitions is crude, and those within an ion's own shell, which colour many such crystals, are missing. With Pu, spin–orbit coupling could lower the edge by anything from almost nothing to about 1.2 eV, and no value from this spectrum is corrected for that. If p, d or f levels of Pu form a band edge, spin–orbit coupling mixes them, which can brighten a weak or forbidden transition, though not one that parity forbids. r²SCAN+rVV10 misplaces the f levels of Pu, so the transitions from or to them are unreliable.", "Spin–orbit coupling, which is left out, splits a partly filled f shell, and may change the gap and this spectrum markedly.", "The onsets share the error of HSE06's gap. We have no test on such magnets, and in our tests on four magnetic dioxides of actinides HSE06 missed the measured gap by 0.3 eV on average.", "Coordinates of k are in the reciprocal axes of the conventional cell.", "The remaining notes are on the crystal's structure and ground state.", "A partly filled 5f shell has several states in r²SCAN, and a calculation can end in one that is up to 0.1 eV per atom above the lowest, with another gap and another ranking of the magnetic orders.", "r²SCAN puts the filled 5f levels of plutonium too high and the empty ones too low, so the real gap may be much wider than r²SCAN's.", "With spin–orbit coupling a gap in r²SCAN+rVV10 is usually too narrow, so it needn't be nearer the real one than the gap without.", "r²SCAN+rVV10 can choose the wrong magnetic order, or give one to a crystal that really has none."], "caution": "The crystal's structure or ground state is in some doubt; see the notes after the results.", "values": {"refractive_index_at_long_wavelengths": 2.42, "electronic_permittivity": 5.85, "refractive_index_at_589_nm": 2.54, "refractive_index_at_589_nm_by_polarisation": {"along a": 2.63, "along b": 2.61, "along c": 2.4}, "birefringence_at_long_wavelengths": 0.219, "birefringence_at_589_nm": 0.237, "abbe_number": null, "onset_of_direct_absorption_at_1_per_μm_eV": 1.7, "onset_above_band_gap_eV": 0.06, "onset_of_direct_absorption_at_10_per_μm_eV": 2.17, "direct_absorption_at_589_nm_per_μm": 9.4, "efficiency_of_an_ideal_solar_cell_0.5_μm_thick_by_direct_absorption_percent": 27.8}, "structure": {"cell": {"a": 4.079, "b": 17.334, "c": 12.863}, "sites": [["Ba", "4a", 0, 0.1151, 0], ["Ba", "4a", 0, 0.1237, 0.3542], ["Be", "4a", 0, 0.4408, 0.2754], ["Pu", "4a", 0, 0.1906, 0.6647], ["S", "4a", 0, 0.0383, 0.6893], ["S", "4a", 0, 0.3024, 0.0266], ["S", "4a", 0, 0.318, 0.3072], ["S", "4a", 0, 0.3406, 0.6755], ["S", "4a", 0, 0.4998, 0.4109]], "relaxed_in": "r²SCAN+rVV10", "starting_structure": "a calculated one from the Alexandria database"}, "ground_state": {"method": "r²SCAN+rVV10", "program": "dft", "energy_above_hull_meV_per_atom": 45, "magnetic_order": "ferromagnetic", "kind_of_order_is_decided_in_this_method": false}, "notes_on_the_results": {"notes": ["Every transition is moved up by 0.78 eV, which makes the least direct gap 1.67 eV, as in HSE06. The band gap in HSE06 is 1.64 eV, and without phonons nothing is absorbed between the two.", "The transition across r²SCAN+rVV10's least direct gap, at the zone-boundary point k = (0.5, 0.5, 0), is forbidden or nearly so: its Kane energy 2|p|²/m is under 0.01 eV. The first transition at that point whose mean Kane energy is 1 eV or more lies 3.00 eV higher.", "The polarisations' onsets lie close together: their spread, from where one reaches 1 per μm to where all do, is 0.04 eV.", "Up to 9 eV, the mean ε₂, smoothed by 0.1 eV, has peaks of 2.1 at 2.1 eV, 2.7 at 3.8 eV and 7.9 at 7.5 eV.", "Light of 589 nm lies above the direct gap, so the index there is the real part of a complex one, which we haven't tested and which can change fast with the wavelength. The mean index doesn't rise from 656 nm to 486, where it is 2.79 and 2.46, so it has no Abbe number.", "Sunlight (AM1.5G) offers 24.5 mA/cm² above the band gap of 1.64 eV, of which a film 500 nm thick on a mirror, with no reflection at its front, absorbs 22.6. With only the radiative loss of a perfect absorber with that gap, a film's efficiency would be 27.8%.", "The remaining notes are on the crystal's structure and ground state.", "The ground state's moments on plutonium are the spins alone, without the orbital moments that spin–orbit coupling brings. The real moments on plutonium, and their order, may be quite different, or they may vanish.", "The magnetic order is undecided, since the lowest states are too close to rank with confidence.", "The gap depends on the order: in r²SCAN+rVV10 and on the same k-points, another state, with opposed spins and no net moment, has a gap that is 0.07 eV wider."]}, "run_times": {"this_property": ["HSE06 single point with band energies, 2 runs (18 atoms, 20 k-points, bands at 6 k-points, spin-polarised): 12 to 15 min each on 16 vCPUs (Intel Xeon).", "PBEsol+U single point, 2 runs (18 atoms, 10 k-points, spin-polarised): 34 to 84 s each on 4 vCPUs (Intel Xeon).", "PBEsol+U search for the lowest filling of the orbitals (18 atoms, 10 k-points, spin-polarised, light settings): 2.3 min on 4 vCPUs (Intel Xeon).", "r²SCAN+rVV10 single point with independent-particle optics, 2 runs (18 atoms, 120 k-points, spin-polarised): 3.0 min (1 k-point for the optics, 72 empty bands) and 29 min (127 empty bands, k·p interpolation between the k-points) on 16 vCPUs (Intel Xeon).", "Together these used 16 vCPU-hours."]}}